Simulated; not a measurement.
{"formula": "Ti6VIr5", "space_group": "Cmmm", "property": "orbital make-up of the electronic states", "method": {"name": "r²SCAN, with Löwdin's projections of the states", "program": "our DFT code", "known_error": "In our tests on 61 crystals, our DFT code and VASP agreed within 0.05 eV on a centre and 1 point on a share nine times in ten, but another choice of orbitals often changes a share by 10 to 60% of itself, and typically moves a centre by 0.1 eV, or by 0.3 for an early metal's d and 0.7 for a metal's p."}, "notes": ["Our DFT code projects the states on free atoms' orbitals, made orthogonal by Löwdin's method, and our own script averages over energy, so counts and shares are approximate.", "A shell's centre is the mean energy of the middle 80% of its filled states, over all its element's atoms, and its marks are the means around their 10% and 90% points. Its count includes its share of the bonds, so a formally empty shell has one too.", "Energies are from the Fermi level, and states are counted down to −12 eV, or −17 for Ti 3d and V 3d. A shell may have gaps between its marks, so its centre is a mean and needn't be a level. Weight in a distant band can pull a mark far out, and the centre too.", "Densities of states are of both spins, and are converged to about 5%, except beside narrow peaks and in dips. Those at the Fermi level are averaged over about 0.1 eV, so beside a steep edge they take in its tail.", "The rest of the states lies in shells that aren't named, such as most elements' outer s, or in no orbital, as between the atoms. Most metals' empty p shells aren't projected on, so their neighbours' counts and shares take in part of that weight.", "These states are calculated without spin–orbit coupling, which would split Ir 5d."], "structure": {"cell": {"a": 4.294, "b": 12.875, "c": 6.398}, "sites": [["Ti", "4k", 0, 0, 0.2429], ["Ti", "8n", 0, 0.3354, 0.245], ["V", "2b", 0.5, 0, 0], ["Ir", "2c", 0.5, 0, 0.5], ["Ir", "4i", 0, 0.1675, 0], ["Ir", "4j", 0, 0.1674, 0.5]], "relaxed_in": "r²SCAN", "starting_structure": "a calculated one from the Alexandria database"}, "values": {"filled_shells": {"Ti 3d": {"electrons_per_atom": 2.8, "centre_eV": -2.87, "lower_mark_eV": -5.4, "upper_mark_eV": -0.6}, "V 3d": {"electrons_per_atom": 4.1, "centre_eV": -1.24, "lower_mark_eV": -3.8, "upper_mark_eV": -0.5}, "Ir 5d": {"electrons_per_atom": 8.0, "centre_eV": -3.98, "lower_mark_eV": -5.5, "upper_mark_eV": -2.2}}, "states_at_the_fermi_level_per_eV_per_atom": 0.45, "mean_states_per_eV_per_atom_in_ranges_from_the_fermi_level": {"−1.5 to 0 eV": 0.61, "−0.3 to 0 eV": 0.41, "0 to 0.3 eV": 0.7, "0 to 1.5 eV": 1.48}, "shares_at_the_fermi_level_percent": {"Ti 3d": 54, "Ir 5d": 27, "V 3d": 7, "the rest": 13}, "states_at_the_fermi_level_per_eV_per_atom_of_its_element": {"Ti 3d": 0.48, "V 3d": 0.36, "Ir 5d": 0.29}}, "ground_state": {"method": "r²SCAN", "program": "our DFT code", "energy_above_hull_meV_per_atom": 13, "magnetic_order": "none"}, "notes_on_the_results": {"notes": ["Within 1.5 eV of the Fermi level the density of states, per eV and atom and averaged over about 0.1 eV, is highest (1.84) at +1.25 eV. Within 1.5 eV of the Fermi level it is lowest (0.39) at −1.25 eV."]}, "run_times": {"this_property": ["Our DFT code, r²SCAN single point with density of states (12 atoms, 486 k-points, 2,816-point k-mesh for the density of states): 1.9 min on 16 vCPUs (Intel Xeon)."]}}